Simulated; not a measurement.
{"formula": "Ce(SH)2Cl", "space_group": "P2_1/m", "property": "magnetic ground state among collinear orders", "method": {"name": "r²SCAN", "program": "dft", "known_error": "On compounds of Ce, Yb and the actinides in our tests, it told rightly whether a magnet has a net moment or is an antiferromagnet in 29 of 41, and gave moments to 30 of 43 that have no magnetic order. Its competing phases and elements may have used any of our builds. Put on one zero, their energies agreed within 0.13 meV per atom in nine of ten, but about one magnetic run in fifty ended in another state."}, "notes": ["The moments are spins alone, and a site's is that within a sphere whose radius is about 0.4 of its atom's shortest bond.", "r²SCAN leaves the 4f electron of trivalent Ce at the Fermi level, which can make an insulator a metal. A partly filled 4f shell has several states in r²SCAN, and a calculation can end in one that is up to 0.1 eV per atom above the lowest.", "The moment on Ce is the spin alone, without the orbital moment, which opposes the spin and is usually larger."], "caution": "Some of these results are doubtful; see the notes after them.", "structure": {"cell": {"a": 7.761, "b": 4.376, "c": 7.754, "beta": 118.73}, "sites": [["Ce", "2e", 0.1638, 0.25, 0.3365], ["H", "2e", 0.2655, 0.25, 0.8996], ["H", "2e", 0.6048, 0.25, 0.8646], ["S", "2e", 0.1022, 0.25, 0.918], ["S", "2e", 0.5843, 0.25, 0.6827], ["Cl", "2e", 0.8077, 0.25, 0.3913]], "relaxed_in": "r²SCAN", "starting_structure": "a calculated one, made by putting other elements into a structure from the Materials Project or the Crystallography Open Database and relaxing it with the learned potential PET-OMat"}, "values": {"magnetic_order": "antiferromagnetic", "kind_of_order_is_decided_in_this_method": false, "net_moment_μB_per_formula_unit": 0.0, "site_moments_μB": {"Ce": [0.99, -0.99]}, "list_of_orders": [{"order": "the ground state's order (spins opposed in all of the Ce–Ce pairs at 4.38 Å, half at 4.87 Å, half at 5.06 Å and half at 5.09 Å)", "energy_meV_per_magnetic_atom": -32}, {"order": "spins opposed in none of the Ce–Ce pairs at 4.38 Å, all at 4.87 Å, none at 5.06 Å and none at 5.09 Å", "energy_meV_per_magnetic_atom": -0.3}, {"order": "spins opposed in none of the Ce–Ce pairs at 4.38 Å, all at 4.87 Å, none at 5.06 Å and all at 5.09 Å", "energy_meV_per_magnetic_atom": -0.1}, {"order": "parallel spins", "energy_meV_per_magnetic_atom": 0}]}, "ground_state": {"method": "r²SCAN", "program": "dft", "energy_above_hull_meV_per_atom": 0}, "notes_on_the_results": {"notes": ["By their coarse meshes of k-points, the list's energies can be several meV off.", "The magnetic order is undecided, since the states that were compared may fill their orbitals differently. The values are for the one that ends lowest. Spins are opposed in all of the Ce–Ce pairs at 4.38 Å and in half at 4.89 Å. The spins form alternating (210) layers, 2.7 Å apart.", "This is the lowest state found from ten collinear starts. The list's distances and energies, per Ce, are from rougher runs with fewer k-points, on the structure relaxed from parallel spins. With the two compared states relaxed and with the full k-points, this state lies 32 meV per Ce below parallel spins. The list leaves out further states, from 0.0 up.", "In our runs on such 4f spins, the parallel order and the best opposed one mostly lie within a few meV, so a difference this large probably comes from another filling of the 4f orbitals. So the order is in doubt.", "In its magnetic order, a distortion shifts atoms by up to 0.01 Å, which is averaged out in the structure that is given.", "Beside the open 4f shell of trivalent Ce, the gap in r²SCAN usually opens at the 4f levels, and one of this size was typically a third of HSE06's in our tests."]}}